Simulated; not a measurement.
{"formula": "Zr3Sn", "space_group": "Pm-3n", "property": "phonon-limited electrical resistivity", "method": {"name": "An attempt at harmonic phonons and their coupling to each spin's electrons by linear response in PBEsol, without spin–orbit coupling", "program": "dft", "known_error": "It leaves out magnons and disorder of the spins, and in our tests it gave 0.24 to 0.79 times the measured resistivities of seven magnets that are ordered at 300 K, and Fe's current a polarisation of 21%, against 77% measured in a film (arXiv:2412.20531)."}, "notes": ["It's in PBEsol since we don't run r²SCAN's linear response on magnets."], "caution": "The crystal's structure or ground state is in some doubt; see the notes after the results.", "values": {"resistivity_300K_microohm_cm": null}, "structure": {"cell": {"a": 5.637}, "sites": [["Zr", "6c", 0.25, 0, 0.5], ["Sn", "2a", 0, 0, 0]], "relaxed_in": "r²SCAN", "starting_structure": "a calculated one from the Materials Project"}, "ground_state": {"method": "r²SCAN", "program": "dft", "energy_above_hull_meV_per_atom": 24, "magnetic_order": "ferromagnetic"}, "notes_on_the_results": {"notes": ["No value is given. PBEsol loses its moments, so the response would be of another state than the ground state's. Either state may be the real one.", "The remaining notes are on the crystal's structure and ground state.", "DFT often gives a metal weak moments that the real one lacks, so this one's may not be real."]}, "run_times": {"this_property": ["PBEsol single point, 3 runs (8 atoms): from 3 s (500 k-points) to 6 s (500 k-points, spin-polarised) on 4 vCPUs (AMD EPYC), summing to 13 s.", "PBEsol relaxation (8 atoms, 256 k-points, 5 steps): 12 s on 4 vCPUs (Intel Xeon).", "Together these used 1.7 vCPU-minutes."]}}